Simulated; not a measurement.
{"material": "amorphous SiO₂/largely crystalline HfO₂ with an oxide layer of 75% Mo and 25% Ge", "family": "dipole layers between amorphous silica and largely crystalline hafnia", "design": {"dopant": "Ge", "codopant": "Mo", "share": 75}, "added_cations_1e14_per_cm2": {"Ge": 1.81, "Mo": 5.44}, "method": "Learned potentials made this structure. NEP89 quenched the two films, and PET-MAD relaxed them, and then, with every mass set to 25 u, melted the middle of the stack at 5000 K, held it at 3200 K for 4.5 ps, cooled it to 1400 K in 9 ps and then to 100 K, and relaxed it. r²SCAN at 500 eV (PAW, Γ point, dipole correction) then relaxed it for up to 12 steps, towards 0.12 eV/Å. Atoms tagged 0 stayed where the potentials put them, and those tagged 2 moved as one body. The undoped stacks' and crystalline oxides' values were calculated beforehand in the DFT code, with the same PAW files. A threshold shift is the vacuum step of a blank, which is the same stack with a layer of HfO₂, less this stack's.", "check_against_measurements": "This method missed its check: for six elements, differences between mean shifts were 0.32 V off, where 0.25 was allowed and predicting no change gives 0.44. That supports a large change's direction, and not its size. The other quantities are unchecked. No measured shift was compared for Ge. No measured shift was compared for Mo.", "limits": "There is no silicon channel, gate metal or fixed charge, and the layer was put at the interface by hand. The potentials have no explicit long-range electrostatics. PET-MAD's energies favour large dipoles more than r²SCAN's do, so it probably exaggerates differences between layers. The slab's free faces can set its gap. The melt's height is fixed by an assumed volume for each oxide, which the added thickness mostly repeats.", "note": "This is one small glass. Its step scatters from glass to glass by 0.6 to 1.2 V, depending on the layer, so only the mean of many is a prediction. A state's shares are as the DFT code divides it among the atoms, and another division would give other shares.", "zero_of_the_shifts": "The blank only adds HfO₂ to HfO₂, which should shift nothing, yet its vacuum step lies 0.26 ± 0.05 V from that of the stack with no layer, for an unknown cause. So the zero of these shifts is unsure by about that much, and those from the blank were mostly more negative than the measured ones. This layer's mean shift is negative from the blank and positive from the stack with no layer, so the calculation doesn't show which way it moves a threshold.", "threshold_shift_of_all_cells_V": {"mean": -0.179, "standard_error": 0.084, "cells": 123, "mean_from_the_stack_with_no_layer": 0.086}, "r2SCAN": {"vacuum_step_hafnia_less_silica_eV": -1.369, "slab_gap_eV": 2.072, "highest_filled_state_shares": {"O": 0.96, "Si": 0.0, "Hf": 0.04, "Mo": 0.0, "Ge": 0.0}, "lowest_empty_state_shares": {"O": 0.37, "Si": 0.01, "Hf": 0.02, "Mo": 0.59, "Ge": 0.0}, "threshold_shift_V": -0.461, "largest_force_left_eV_per_angstrom": 0.496, "dopants": {"Ge": {"effective_coordination_number": 3.99, "oxygen_bond_angstrom": 1.743, "share_of_its_oxygens_on_Si": 0.38, "share_of_its_oxygens_on_Hf": 0.38}, "Mo": {"effective_coordination_number": 4.23, "oxygen_bond_angstrom": 1.806, "share_of_its_oxygens_on_Si": 0.27, "share_of_its_oxygens_on_Hf": 0.42}}, "Si_O_Si_bridges": 43, "oxygens_on_one_Si": 10, "O_O_bonds": 0}, "structure_from_the_learned_potentials": {"cell_angstrom": [10.5, 10.5, 30.0], "elements": "O O Si O O Si O O O O Si Si O Si O O Si Si Si O Si O O O Si Si O O O O Si Si O O O O Si O O O O O Si O Si Si O Si O O O O Si O O O O O O O O Si O Si Si Si O O Si O O O O O Hf O O O O O O Hf Hf Hf Hf O Hf Hf O O O O O O O Hf O Hf O O O O O O Hf O Hf Hf O O Hf O Hf O O O O O Hf Hf Hf O O Hf O O O Hf O O O Hf Hf O O Hf O O O O Hf Hf O O O O O O O Mo O Mo Ge O O Ge O O O O O O O Mo O Mo O O Mo O O O Mo O", "tags": "100111001101111001110010100101000110100000010100001100010110011111110101211221212111122111112222212112211222112221221111111122221112212212112222111111111111111111111111111111", "positions_angstrom": [[8.609, 7.806, 11.324], [4.109, 6.675, 7.249], [1.584, 4.051, 7.772], [9.317, 10.141, 12.337], [7.029, 5.61, 11.05], [1.112, 5.081, 10.749], [2.352, 7.379, 5.496], [8.678, 5.124, 7.389], [3.668, 2.18, 9.744], [8.717, 3.583, 9.487], [1.629, 8.667, 6.216], [10.208, 7.756, 11.085], [0.374, 8.107, 12.551], [1.618, 8.978, 9.377], [4.931, 1.783, 11.982], [1.655, 8.47, 7.843], [7.398, 9.168, 8.305], [3.332, 7.006, 11.257], [8.204, 10.334, 11.15], [4.827, 4.249, 10.855], [3.836, 0.393, 6.074], [2.869, 3.189, 7.304], [3.741, 7.363, 12.759], [0.127, 3.354, 7.608], [10.094, 4.729, 13.289], [7.943, 5.652, 6.025], [7.91, 9.407, 5.205], [0.121, 8.9, 10.004], [6.96, 10.434, 7.385], [2.531, 8.097, 10.378], [5.672, 6.67, 7.669], [6.789, 10.482, 5.764], [5.194, 10.15, 5.524], [2.146, 0.006, 9.428], [1.155, 10.35, 13.739], [5.534, 3.272, 6.43], [10.333, 9.414, 13.383], [0.074, 8.82, 5.728], [6.182, 8.06, 8.365], [6.534, 6.389, 6.338], [7.602, 4.289, 5.153], [2.514, 9.981, 5.822], [3.943, 3.288, 6.075], [4.683, 10.351, 10.218], [9.007, 8.393, 5.931], [5.195, 0.171, 11.752], [3.984, 0.674, 7.68], [2.973, 6.073, 6.243], [8.116, 2.613, 7.056], [3.692, 1.853, 5.32], [0.304, 4.239, 11.914], [1.558, 4.319, 9.404], [9.042, 3.619, 7.904], [3.614, 4.779, 5.421], [7.008, 1.477, 5.12], [6.441, 7.582, 13.113], [8.846, 6.849, 5.378], [4.696, 6.783, 10.425], [0.122, 6.334, 10.452], [8.65, 8.45, 7.529], [5.913, 5.393, 8.637], [3.619, 0.641, 9.241], [8.71, 1.248, 10.523], [7.857, 2.58, 10.393], [4.924, 2.679, 10.618], [5.645, 5.504, 10.241], [4.402, 9.821, 12.85], [6.346, 2.402, 9.838], [7.038, 2.917, 5.89], [7.841, 9.572, 9.77], [1.665, 5.462, 6.994], [5.922, 7.921, 17.739], [0.381, 6.01, 24.874], [3.838, 6.018, 21.275], [2.286, 0.967, 20.76], [8.021, 7.751, 22.865], [5.301, 0.756, 23.06], [4.129, 2.457, 21.161], [8.066, 2.5, 24.819], [8.703, 8.674, 18.452], [0.376, 2.51, 24.879], [7.799, 3.953, 18.166], [10.493, 9.698, 19.432], [10.394, 4.202, 20.737], [8.452, 7.325, 20.072], [0.374, 9.513, 24.88], [6.774, 4.251, 24.446], [2.106, 7.496, 20.733], [6.85, 1.782, 14.579], [9.595, 9.1, 14.788], [5.352, 0.134, 17.898], [1.522, 2.932, 20.885], [8.022, 4.249, 22.861], [8.066, 9.496, 24.825], [5.301, 4.256, 23.056], [1.523, 7.761, 24.451], [0.051, 0.758, 23.063], [8.112, 0.973, 20.691], [2.771, 7.767, 22.864], [0.786, 3.862, 16.867], [5.489, 2.603, 17.161], [8.021, 0.748, 22.867], [5.301, 7.759, 23.059], [5.529, 6.74, 15.34], [5.282, 9.025, 19.359], [0.049, 7.761, 23.064], [4.186, 2.506, 23.346], [6.772, 7.751, 24.45], [6.31, 0.258, 20.29], [9.327, 2.514, 21.298], [1.521, 0.761, 24.454], [8.071, 5.995, 24.82], [9.437, 2.505, 23.348], [1.147, 0.944, 19.076], [5.625, 2.504, 24.874], [2.817, 9.512, 24.824], [6.934, 2.71, 19.566], [1.523, 9.594, 20.924], [3.123, 4.267, 20.722], [10.292, 2.053, 17.798], [5.745, 0.695, 16.062], [9.742, 3.707, 18.933], [8.146, 7.474, 16.245], [5.176, 1.709, 19.341], [2.772, 4.259, 22.861], [2.822, 6.011, 24.815], [2.819, 2.514, 24.822], [9.439, 6.005, 23.348], [7.795, 10.434, 16.494], [9.371, 5.88, 21.243], [8.631, 2.586, 16.949], [9.435, 9.508, 23.351], [6.77, 0.751, 24.451], [3.863, 0.202, 19.933], [5.628, 6.004, 24.87], [4.189, 6.008, 23.342], [3.701, 3.438, 18.853], [0.051, 4.256, 23.062], [0.25, 7.731, 19.771], [9.177, 9.708, 21.05], [1.526, 4.258, 24.449], [4.184, 9.508, 23.349], [5.624, 9.504, 24.877], [2.772, 0.765, 22.867], [3.469, 8.336, 15.108], [3.539, 8.083, 19.607], [7.986, 5.911, 18.786], [3.772, 0.908, 15.368], [1.446, 6.492, 16.79], [4.773, 8.327, 14.041], [8.895, 5.793, 13.112], [8.942, 9.137, 16.63], [4.484, 4.036, 17.39], [5.81, 9.53, 14.99], [3.39, 4.49, 16.072], [7.63, 6.703, 12.269], [7.372, 4.927, 16.405], [1.047, 1.409, 16.163], [0.75, 5.277, 14.318], [6.634, 8.009, 20.347], [2.052, 2.57, 13.926], [9.139, 0.839, 18.993], [1.504, 5.465, 20.345], [2.072, 1.114, 14.777], [5.445, 5.355, 17.941], [6.559, 6.557, 16.727], [6.425, 4.438, 13.961], [9.339, 3.482, 14.081], [1.616, 5.055, 15.948], [2.446, 5.667, 11.419], [0.023, 9.767, 17.213], [7.639, 3.054, 11.962], [7.517, 3.188, 13.765], [6.786, 10.451, 11.919]]}, "structure_after_r2SCAN": {"cell_angstrom": [10.5, 10.5, 30.0], "elements": "O O Si O O Si O O O O Si Si O Si O O Si Si Si O Si O O O Si Si O O O O Si Si O O O O Si O O O O O Si O Si Si O Si O O O O Si O O O O O O O O Si O Si Si Si O O Si O O O O O Hf O O O O O O Hf Hf Hf Hf O Hf Hf O O O O O O O Hf O Hf O O O O O O Hf O Hf Hf O O Hf O Hf O O O O O Hf Hf Hf O O Hf O O O Hf O O O Hf Hf O O Hf O O O O Hf Hf O O O O O O O Mo O Mo Ge O O Ge O O O O O O O Mo O Mo O O Mo O O O Mo O", "tags": "100111001101111001110010100101000110100000010100001100010110011111110101211221212111122111112222212112211222112221221111111122221112212212112222111111111111111111111111111111", "positions_angstrom": [[8.642, 7.652, 11.154], [4.109, 6.675, 7.249], [1.584, 4.051, 7.772], [9.358, 10.036, 12.213], [7.069, 5.515, 10.958], [1.142, 5.093, 10.664], [2.352, 7.379, 5.496], [8.678, 5.124, 7.389], [3.766, 2.214, 9.725], [8.781, 3.631, 9.503], [1.629, 8.667, 6.216], [10.22, 7.699, 10.877], [0.458, 7.996, 12.322], [1.65, 9.036, 9.348], [4.882, 1.766, 12.006], [1.655, 8.47, 7.843], [7.398, 9.168, 8.305], [3.343, 7.051, 11.212], [8.215, 10.422, 11.113], [4.762, 4.29, 10.884], [3.836, 0.393, 6.074], [2.869, 3.189, 7.304], [3.655, 7.374, 12.763], [0.127, 3.354, 7.608], [10.156, 4.735, 13.253], [7.943, 5.652, 6.025], [7.91, 9.407, 5.205], [0.132, 8.926, 9.901], [6.96, 10.434, 7.385], [2.588, 8.158, 10.326], [5.672, 6.67, 7.669], [6.789, 10.482, 5.764], [5.194, 10.15, 5.524], [2.179, 0.06, 9.434], [1.282, 10.284, 13.465], [5.534, 3.272, 6.43], [10.483, 9.327, 13.128], [0.074, 8.82, 5.728], [6.182, 8.06, 8.365], [6.534, 6.389, 6.338], [7.602, 4.289, 5.153], [2.514, 9.981, 5.822], [3.943, 3.288, 6.075], [4.747, 10.375, 10.174], [9.007, 8.393, 5.931], [5.22, 0.182, 11.721], [3.984, 0.674, 7.68], [2.973, 6.073, 6.243], [8.116, 2.613, 7.056], [3.692, 1.853, 5.32], [0.308, 4.311, 11.834], [1.628, 4.253, 9.394], [9.042, 3.619, 7.904], [3.614, 4.779, 5.421], [7.008, 1.477, 5.12], [6.466, 7.569, 12.891], [8.846, 6.849, 5.378], [4.759, 6.815, 10.476], [0.19, 6.319, 10.199], [8.65, 8.45, 7.529], [5.913, 5.393, 8.637], [3.664, 0.681, 9.242], [8.744, 1.335, 10.566], [7.97, 2.738, 10.578], [4.961, 2.72, 10.684], [5.635, 5.486, 10.237], [4.4, 9.767, 12.751], [6.443, 2.538, 10.033], [7.038, 2.917, 5.89], [7.858, 9.613, 9.759], [1.665, 5.462, 6.994], [6.005, 7.734, 17.362], [0.348, 5.891, 24.509], [3.807, 5.91, 20.906], [2.317, 0.857, 20.394], [7.988, 7.632, 22.5], [5.268, 0.637, 22.695], [4.108, 2.314, 20.784], [8.033, 2.38, 24.454], [8.737, 8.538, 18.08], [0.343, 2.391, 24.514], [7.762, 3.752, 17.736], [10.516, 9.577, 19.128], [10.377, 4.055, 20.368], [8.488, 7.159, 19.639], [0.341, 9.394, 24.515], [6.741, 4.132, 24.082], [2.142, 7.366, 20.37], [6.738, 2.11, 14.473], [9.82, 8.909, 14.544], [5.555, 0.009, 17.551], [1.516, 2.807, 20.516], [7.989, 4.129, 22.496], [8.033, 9.377, 24.46], [5.268, 4.137, 22.692], [1.49, 7.642, 24.086], [0.018, 0.639, 22.698], [8.105, 0.846, 20.335], [2.738, 7.648, 22.499], [0.879, 3.713, 16.572], [5.572, 2.474, 16.941], [7.988, 0.628, 22.502], [5.268, 7.64, 22.694], [5.698, 6.555, 15.074], [5.314, 8.929, 18.97], [0.016, 7.641, 22.699], [4.153, 2.387, 22.981], [6.739, 7.632, 24.084], [6.272, 0.117, 19.998], [9.32, 2.379, 20.932], [1.488, 0.642, 24.089], [8.038, 5.876, 24.455], [9.404, 2.386, 22.983], [1.126, 0.852, 18.765], [5.592, 2.385, 24.509], [2.784, 9.393, 24.459], [7.005, 2.54, 19.246], [1.571, 9.464, 20.564], [3.094, 4.154, 20.374], [10.315, 1.912, 17.469], [5.945, 0.648, 15.725], [9.708, 3.573, 18.559], [8.278, 7.291, 15.878], [5.213, 1.587, 18.994], [2.739, 4.14, 22.496], [2.789, 5.892, 24.45], [2.786, 2.395, 24.457], [9.406, 5.886, 22.982], [7.971, 10.308, 16.091], [9.322, 5.726, 20.835], [8.599, 2.334, 16.644], [9.402, 9.388, 22.986], [6.737, 0.632, 24.086], [3.84, 0.118, 19.428], [5.595, 5.885, 24.506], [4.156, 5.888, 22.977], [3.737, 3.412, 18.504], [0.018, 4.136, 22.698], [0.261, 7.601, 19.421], [9.168, 9.571, 20.705], [1.493, 4.139, 24.084], [4.151, 9.389, 22.984], [5.591, 9.385, 24.512], [2.739, 0.646, 22.502], [3.804, 8.242, 15.192], [3.585, 7.977, 19.244], [8.05, 5.81, 18.197], [3.899, 0.83, 15.148], [1.628, 6.32, 16.728], [4.892, 8.248, 13.89], [8.88, 5.773, 13.168], [9.093, 9.002, 16.285], [4.577, 3.92, 17.057], [6.012, 9.508, 14.666], [3.532, 4.41, 15.743], [7.679, 6.606, 12.159], [7.491, 4.596, 15.751], [1.167, 1.255, 15.912], [0.888, 5.375, 14.175], [6.676, 7.862, 19.9], [2.161, 2.533, 13.759], [9.149, 0.678, 18.655], [1.486, 5.343, 19.996], [2.216, 1.034, 14.529], [5.783, 5.052, 17.571], [6.751, 6.426, 16.442], [6.29, 4.655, 13.497], [9.491, 3.564, 14.135], [1.737, 4.966, 15.753], [2.452, 5.722, 11.334], [0.131, 9.636, 16.944], [7.933, 3.198, 12.137], [7.523, 3.616, 13.969], [6.812, 10.498, 11.915]]}, "run_times": ["melt and quench of 2 cells with the learned potential PET-MAD, 64 runs (174 atoms): 3,781 to 7,024 s each on 4 vCPUs (AMD EPYC, Intel Xeon).", "r²SCAN relaxation, 128 runs (174 atoms): 132 to 1,080 s each on 16 vCPUs (AMD EPYC, Intel Xeon).", "HSE06 single point, 3 runs (174 atoms): 662 to 1,084 s each on 16 vCPUs (AMD EPYC, Intel Xeon)."]}